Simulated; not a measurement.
{"formula": "Ba3FeN3", "space_group": "P6_3/m", "property": "surface energy and band edges", "of": {"face": "(1 0 -1 0)", "termination": "Ba, with N at 0.32 Å beneath it as cut"}, "method": {"name": "r²SCAN on a slab, with HSE06 for the band edges that are marked so", "program": "dft", "known_error": "Magnets with a gap are untested, and on ten faces of other crystals ionisation energies were on average 0.8 eV too low in r²SCAN and 0.4 eV off in HSE06, and up to 1.7 and 1.1 too low."}, "notes": ["Those differ slightly, which adds to the error of any difference between the runs, and can by itself fail a check.", "The slab was started in the crystal's magnetic order, and no other was tried at the face.", "The moments are sizes, for each element's outermost atoms, however deep those lie. Each is within a sphere whose radius is about 0.4 of its atom's shortest bond, so a change in that bond at the face changes the value by that alone.", "The cut breaks 13.3 Ba–N (2.83 to 3.15 Å) bonds per nm², for the two new faces together.", "The slab's atoms weren't shaken in DFT, so any distortion that orders the orbitals at the face may have been missed. In our tests with a U on six faces whose ions have a choice of orbitals, shaking lowered two surface energies, by 12 and 23%.", "The slab is bare and stoichiometric. A learned potential (PET-OMat) chose its cut and starting positions, from which r²SCAN relaxed it, with its middle held. A reconstruction may have been missed.", "The remaining notes are on the crystal's structure and ground state.", "r²SCAN can choose the wrong magnetic order, or give one to a crystal that really has none."], "caution": "The crystal's structure or ground state is in some doubt; see the notes after the results.", "values": {"surface_energy_J_per_m2": 0.67, "ionisation_energy_eV": 2.0, "electron_affinity_eV": 1.72, "ionisation_energy_hse06_eV": 1.86, "electron_affinity_hse06_eV": 1.58, "gap_at_face_eV": 0.28, "tensile_surface_stress_averaged_over_directions_N_per_m": 0.8, "outer_atoms_move_out_from_slab_middle_A": {"Ba": -0.17}, "moment_within_spheres_of_topmost_atoms_μB": {"Fe": 1.51}, "their_moment_within_spheres_in_the_crystal_μB": {"Fe": 1.56}}, "structure": {"cell": {"a": 8.106, "c": 5.554}, "sites": [["Ba", "6h", 0.3634, 0.0836, 0.25], ["Fe", "2c", "1/3", "2/3", 0.25], ["N", "6h", 0.1293, 0.6822, 0.25]], "relaxed_in": "r²SCAN", "starting_structure": "a calculated one from the Materials Project", "slab": {"atoms": 42, "thickness_A": 21.1, "surface_cell": {"a": 5.55, "b": 8.11, "gamma": 90.0}}}, "ground_state": {"method": "r²SCAN", "program": "dft", "energy_above_hull_meV_per_atom": 0, "magnetic_order": "antiferromagnetic"}, "notes_on_the_results": {"notes": ["The remaining notes are on the crystal's structure and ground state.", "Calculated moments can open a gap as narrow as this crystal's in one that is really a metal, as r²SCAN's do in TaSe₂, though a real gap may also be wider."]}, "run_times": {"this_property": ["The learned potential PET-OMat, first guess at the structure, which DFT may not use (14 atoms): 18 s on 4 vCPUs (AMD EPYC).", "The learned potential PET-OMat, screening and relaxations of candidate slabs, 4 runs: from 35 s (at most 96 atoms, 1 face) to 8.2 min (at most 96 atoms, 12 faces) on 16 vCPUs, summing to 12 min.", "r²SCAN relaxation in a fixed cell, 6 runs (spin-polarised, cell with vacuum): from 40 s (28 atoms, 9 k-points, 5 steps) to 3.7 min (70 atoms, 9 k-points, 5 steps) on 16 vCPUs (AMD EPYC), summing to 10 min.", "r²SCAN single point, 8 runs (spin-polarised, cell with vacuum): from 25 s (28 atoms, 6 k-points) to 4.0 min (70 atoms, 12 k-points) on 16 vCPUs (AMD EPYC), summing to 11 min.", "r²SCAN single point, 4 runs (spin-polarised): from 35 s (14 atoms, 112 k-points) to 93 s (14 atoms, 96 k-points) on 4 vCPUs (AMD EPYC), summing to 4.0 min.", "r²SCAN single point with band energies, 3 runs (spin-polarised, cell with vacuum): from 90 s (42 atoms, 16 k-points, bands at 8 k-points) to 8.2 min (70 atoms, 12 k-points, bands at 17 k-points) on 16 vCPUs (AMD EPYC), summing to 13 min.", "r²SCAN single point with band energies, 2 runs (14 atoms, bands at 1 k-point, spin-polarised): 21 s (36 k-points) and 35 s (96 k-points) on 4 vCPUs (AMD EPYC).", "HSE06 single point with band energies, 2 runs (14 atoms, 36 k-points, spin-polarised): 69 s (bands at 1 k-point) and 80 s (bands at 3 k-points) on 16 vCPUs (AMD EPYC).", "PBEsol+U single point, 4 runs (14 atoms, 12 k-points, spin-polarised): 10 to 23 s each on 4 vCPUs (AMD EPYC), summing to 65 s.", "PBEsol+U search for the lowest filling of the orbitals (14 atoms, 12 k-points, spin-polarised, light settings): 12 s on 4 vCPUs (AMD EPYC).", "HSE06 single point with band energies (14 atoms, 36 k-points, bands at 1 k-point, spin-polarised): 3.6 min on 16 vCPUs (AMD EPYC).", "HSE06 single point, 3 runs (spin-polarised, cell with vacuum): from 15 min (28 atoms, 4 k-points) to 70 min (42 atoms, 4 k-points) on 16 vCPUs (AMD EPYC), summing to 1.8 h.", "Together these used 43 vCPU-hours.", "These runs were for 3 cuts of its faces together."]}}